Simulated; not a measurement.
{"formula": "Y3Ag2", "space_group": "Pbam", "property": "plasma frequency and Fermi velocity", "method": {"name": "r²SCAN", "program": "The DFT code and BoltzTraP2 26.3.1", "known_error": "In our tests on 28 metals, its plasma frequencies missed the measured ones by 13% in the median and were mostly too high, most of all in the magnets Fe and FeSn, at 1.7 and 2.6 times the measured."}, "notes": ["BoltzTraP2 interpolated the bands from 936 irreducible k-points. The sums over the Fermi surface are at 300 K, without spin–orbit coupling. The plasma frequency is Drude's, unscreened. All electrons are taken to have one mean free path λ, which isn't calculated. Correlations that make electrons heavier are left out.", "These are the figures of the magnetic order that is given, and can change much with that order."], "caution": "The crystal's structure or ground state is in some doubt; see the notes after the results.", "structure": {"cell": {"a": 7.679, "b": 8.799, "c": 3.898}, "sites": [["Y", "2a", 0, 0, 0], ["Y", "4h", 0.1581, 0.3268, 0.5], ["Ag", "4g", 0.1319, 0.6224, 0]], "relaxed_in": "r²SCAN", "starting_structure": "a calculated one from the Alexandria database"}, "values": {"plasma_frequency_eV": 2.08, "rms_fermi_velocity_1e5_m_per_s": 2.45, "resistivity_times_mean_free_path_1e-16_ohm_m2": 30.9, "lowest_plasma_frequency_eV": 1.28, "highest_plasma_frequency_eV": 2.92, "resistivity_times_mean_free_path_along_best_axis_1e-16_ohm_m2": 17.0, "resistivity_times_mean_free_path_along_worst_axis_1e-16_ohm_m2": 65.3}, "ground_state": {"method": "r²SCAN", "program": "dft", "energy_above_hull_meV_per_atom": 32, "magnetic_order": "antiferromagnetic", "kind_of_order_is_decided_in_this_method": false}, "notes_on_the_results": {"notes": ["The plasma frequency is 2.92 eV along c, 1.67 along b and 1.28 along a, with a root mean square of 2.08. On their own k-mesh, these sums have 0.72 states per eV and atom at the Fermi level.", "The resistivity times λ is 17.0 × 10⁻¹⁶ Ω m² along c, 43.6 along b and 65.3 along a, with a harmonic mean of 30.9.", "The remaining notes are on the crystal's structure and ground state.", "The crystal's relaxation began in space group P4/mbm with 10 atoms in the primitive cell, and didn't keep that symmetry.", "Another structure of this formula, one from Alexandria in space group P4/mmm, lies 14 meV per atom below the crystal.", "The magnetic order is undecided, since the runs disagree on how the lowest states rank. DFT often gives a metal weak moments that the real one lacks, so this one's may not be real.", "Against the structure on which the magnetic orders were first compared, the lowest one's relaxation strains the crystal by up to 7.2% and shifts atoms by up to 0.09 Å."]}, "run_times": {"this_property": ["r²SCAN single point with band energies, 8 runs (10 atoms, 360 k-points, spin-polarised): from 70 s to 2.1 min (both of those: bands at 320 k-points) on 16 vCPUs (Intel Xeon), summing to 13 min.", "BoltzTraP2, band interpolation and Boltzmann transport, 4 runs (10 atoms, 18 bands): from 3 s (152 irreducible k-points) to 7 s (936 irreducible k-points) on 4 vCPUs (AMD EPYC), summing to 18 s.", "Together these used 3.4 vCPU-hours."]}}